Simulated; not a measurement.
{"formula": "CdCr2O4", "space_group": "Fd-3m", "property": "relaxed structure and ground state", "method": {"name": "MS2", "program": "VASP 6.6.1", "in_general": "The crystal is relaxed with density functional theory in VASP, a plane-wave PAW code, using MS2, a meta-GGA functional, with spin. DFT starts from a learned potential's guess (PET-MAD or PET-OMat) where that lies near the starting structure, and from the starting structure too where the guess goes far. A few collinear magnetic orders are tried wherever a moment survives, and the relaxation keeps the starting symmetry unless such an order lowers it. All this is at 0 K, for perfectly ordered crystals, without zero-point energy, spin–orbit coupling, a Hubbard U or long-range dispersion forces. VASP gives the energies, forces and stresses, and our own optimiser moves the atoms and the cell, with the stress corrected for the finite cutoff. In our tests, runs on one structure settled in states up to 0.17 eV per atom apart, and volumes were up to 8% too small."}, "structure": {"origin_choice": 2, "cell": {"a": 8.602}, "sites": [["Cd", "8a", 0.125, 0.125, 0.125], ["Cr", "16d", 0.5, 0.5, 0.5], ["O", "32e", 0.2684, 0.2684, 0.2684]], "relaxed_in": "MS2", "starting_structure": "a measured one from the Crystallography Open Database", "before_relaxation": {"space_group": "Fd-3m", "origin_choice": 2, "cell": {"a": 8.596}, "sites": [["Cd", "8a", 0.125, 0.125, 0.125], ["Cr", "16d", 0.5, 0.5, 0.5], ["O", "32e", 0.2646, 0.2646, 0.2646]]}}, "values": {"volume_Å3_per_atom": 11.37, "density_g_per_cm3": 5.85, "formation_energy_eV_per_atom": -2.017, "band_gap_eV": 2.03, "least_direct_gap_eV": 2.22, "magnetic_order": "antiferromagnetic", "net_spin_moment_μB_per_formula_unit": 0.0, "largest_atomic_spin_moment_μB": 2.39}, "measured": ["Measured at an unlisted temperature: a = 8.596 Å (Raccah et al., Journal of Applied Physics, 1966; COD 9012052). The relaxed volume is 0.2% larger. In the measured cell, the relaxed fractional coordinates put every atom within 0.06 Å of its measured place."], "notes_on_the_results": {"notes": ["Relaxed CdCr₂O₄: space group Fd-3m, 14 atoms in the primitive cell, 11.37 Å³ per atom, 5.85 g/cm³", "Neighbours: Cd has 4 O at 2.14 Å [CdO₄ tetrahedron]. Cr has 6 O at 2.01 Å [CrO₆ octahedron, angles 81 to 99°]. O has 3 Cr at 2.01 Å and 1 Cd at 2.14 Å. The shortest Cr–Cr distance is 3.04 Å, Cd–Cr 3.57 Å and Cd–Cd 3.72 Å.", "Formation energy: −2.017 eV per atom, from hcp Cd (space group P6_3/mmc), antiferromagnetic bcc Cr (space group Im-3m) and O₂ molecules.", "Magnetism: antiferromagnetic, with no net moment. Spins are opposed in 2/3 of the Cr–Cr pairs at 3.04 Å. The spins form (210) layers 1.0 Å apart, two up and two down. The moments within atomic spheres, whose radii are about 0.4 of each atom's shortest bond and so grow with it, are Cr ±2.39 μB.", "This is the lowest state found from six collinear starts. On the structure relaxed from parallel spins, rougher runs with fewer k-points give the states these energies in meV per Cr, by the share of Cr–Cr pairs that are opposed: this order (2/3 at 3.04 Å and 1/3 at 5.27 Å), −13.6; 2/3 at 3.04 Å and 2/3 at 5.27 Å, −9.5; 1/3 at 3.04 Å and 2/3 at 5.27 Å, −8.2; half at 3.04 Å and half at 5.27 Å, −7.3; parallel, 0. With each relaxed and with the full k-points, this state lies 12.9 meV per Cr below parallel spins. The list leaves out the state without moments, which lies at +2286.", "This order strains the crystal by up to 0.3%, which is averaged out in the structure above.", "Band gap (MS2): 2.03 eV, indirect. The least direct gap is 2.22 eV. That is in the zone of the magnetic cell, which is twice as large as the crystal's primitive cell and folds its bands."]}, "run_times": {"this_calculation": ["VASP, MS2 single point, 8 runs (light settings): from 2.0 min (14 atoms, 3×3×3 k-mesh) to 15 min (28 atoms, 16 k-points, spin-polarised) on 4 vCPUs, summing to 48 min.", "VASP, MS2 single point, 3 runs (spin-polarised): from 3.6 min (14 atoms, 128 k-points) to 12 min (28 atoms, 64 k-points) on 16 vCPUs (AMD EPYC), summing to 21 min.", "The learned potential PET-OMat, finite-difference Hessian to precondition DFT's relaxation, 2 runs: 6 s (14 atoms) and 10 s (28 atoms) on 4 vCPUs (Intel Xeon).", "VASP, MS2 relaxation, 2 runs (3×3×3 k-mesh, spin-polarised, 3 steps): 7.2 min (14 atoms) and 16 min (28 atoms) on 16 vCPUs (AMD EPYC).", "VASP, MS2 single point with band energies (28 atoms, 64 k-points, bands at 98 k-points, spin-polarised): 65 min on 16 vCPUs (AMD EPYC).", "Together these used 32 vCPU-hours."]}}